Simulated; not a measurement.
{"formula": "PdAgZn2", "space_group": "P4/mmm", "property": "relaxed structure and formation energy", "method": {"name": "r²SCAN", "program": "dft", "known_error": "On alloys and other crystals with few anions or none in our tests, it missed measured formation enthalpies by 0.05 eV per atom and volumes by 1.5% on average. Its competing phases and elements may have used any of our builds. Put on one zero, their energies agreed within 0.13 meV per atom in nine of ten, but about one magnetic run in fifty ended in another state."}, "notes": ["The hull is built from a list of measured and predicted phases of these elements, in the same method. Most of those were relaxed by a learned potential and then loosely by DFT, which in a few left the potential's cell as it was.", "In our tests the cohesive energies of 22 transition metals missed by 0.4 eV per atom on average, and a compound carries its elements' errors in proportion.", "The states at the Fermi level are averaged over about 0.1 eV.", "The formation energy is relative to fcc Pd (ferromagnetic in r²SCAN, unlike the real metal; the moments lower that metal by about 10 meV per Pd atom), fcc Ag and hcp Zn."], "values": {"formation_energy_eV_per_atom": -0.304, "energy_above_hull_meV_per_atom": 33, "cohesive_energy_eV_per_atom": 2.78, "band_gap_eV": 0.0, "states_at_fermi_level_per_eV_per_atom": 0.3, "unenhanced_sommerfeld_coefficient_mJ_per_K2_per_mol_of_atoms": 0.7, "density_g_per_cm3": 9.71, "volume_Å3_per_atom": 14.75, "magnetic_order": "none", "dimensions_of_bonding": 3, "is_polar": false, "nearest_neighbours_Å": {"Pd–Zn": 2.62, "Ag–Zn": 2.74}, "neighbours": {"Pd": "8 Zn at 2.62 Å, 4 Pd at 3.07 Å and 2 Ag at 3.14 Å", "Ag": "8 Zn at 2.74 Å, 4 Ag at 3.07 Å and 2 Pd at 3.14 Å", "Zn": "4 Pd at 2.62 Å, 4 Ag at 2.74 Å and 5 Zn (1 at 2.94 and 4 at 3.07 Å)"}, "lowest_mixture_of_other_formulas": [{"formula": "PdZn3", "space_group": "I4/mmm", "share_of_atoms": 0.5, "formation_energy_eV_per_atom": -0.376, "structure_is_from": "the Materials Project"}, {"formula": "PdZn", "space_group": "P4/mmm", "share_of_atoms": 0.25, "formation_energy_eV_per_atom": -0.596, "structure_is_from": "the Materials Project"}, {"formula": "Ag", "share_of_atoms": 0.25}], "energy_above_that_mixture_meV_per_atom": 33}, "structure": {"cell": {"a": 3.067, "c": 6.27}, "sites": [["Pd", "1a", 0, 0, 0], ["Ag", "1b", 0, 0, 0.5], ["Zn", "2h", 0.5, 0.5, 0.2341]], "relaxed_in": "r²SCAN", "before_relaxation": {"source": "a calculated one from the Alexandria database", "space_group": "P4/mmm", "cell": {"a": 3.104, "c": 6.361}, "sites": [["Pd", "1a", 0, 0, 0], ["Ag", "1b", 0, 0, 0.5], ["Zn", "2h", 0.5, 0.5, 0.2342]]}}, "notes_on_the_results": {"notes": ["DFT reaches this structure both by itself and after a learned potential has taken the relaxation's first steps. No distortion of lower symmetry was looked for, except any that an order of spins or orbitals brings, so the crystal may be unstable against one.", "Another structure of this formula, one built by analogy in space group Fm-3m, lies 2 meV per atom above the crystal, which counts as a tie, and has nearly the same volume.", "The relaxed crystal is itself among the listed phases, one built by analogy with a form of Mg₂PdAg.", "No lower state came from starting with parallel spins."]}, "run_times": {"relaxation_and_ground_state": ["The learned potential PET-MAD, first guess at the structure, which DFT may not use (4 atoms): 14 s on 4 vCPUs (AMD EPYC).", "r²SCAN single point, 5 runs (4 atoms): from 6 s (144 k-points, spin-polarised) to 7 s (512 k-points, spin-polarised, light settings) on 4 vCPUs (AMD EPYC), summing to 31 s.", "r²SCAN relaxation, 3 runs (4 atoms): from 5 s (216 k-points, 4 steps) to 14 s (648 k-points, 9 steps) on 4 vCPUs (AMD EPYC), summing to 29 s.", "r²SCAN relaxation (4 atoms, 3,584 k-points, 6 steps): 12 s on 16 vCPUs (AMD EPYC).", "r²SCAN single point with band energies (4 atoms, 810 k-points, bands at 325 k-points): 9 s on 4 vCPUs (AMD EPYC).", "Together these used 8.7 vCPU-minutes."]}}